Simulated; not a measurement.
{"step": "Ta(NH)Br* → Ta(NH)* + Br*", "face": "ε-TaN(10-11)", "about": "Part of a network of reactions for the thermal atomic layer deposition of TaN on itself. The slab was cut from the crystal at rev-vdW-DF2's lattice (a = 5.210, c = 2.913 Å), and is 9.2 Å thick, with its lowest 58% of atoms held and N outermost. In rev-vdW-DF2 it had the lowest surface energy of 12 endings with the film's own formula, of 4 low-index faces that aren't polar, each in its smallest cell. In rev-vdW-DF2's tests of this slab with Cl, CO and an adatom, a finer k-mesh than the energies' moved an energy of adsorption by up to 0.02 eV (0.7%), a wider cell (where the site was the same) by 0.006 eV (0.3%), and more held layers by 0.03 eV (1.1%), where the percentages are of those energies' mean size. Vibrations are taken on a rigid slab, so by the reduced mass the stretch of a bond to one of its N, other than H's, can be a quarter or more too low. The film is taken to be this form of the crystal, though it may grow in another, or be amorphous.", "method": "Plane-wave PAW DFT in our DFT code. rev-vdW-DF2 made the structures and vibrations, from starts that learned potentials proposed, and r²SCAN+rVV10, optB88-vdW and RPBE are single points on those structures. optB88-vdW is close kin to rev-vdW-DF2, so their agreement shows little, and RPBE has no dispersion, so it binds large fragments too weakly. A star marks what is adsorbed. Each fragment is alone in its cell on a clean face, where a film that grows is crowded and rough. Energies are electronic, with no zero-point energy unless they say so. The slab is Ta48N48, with its lowest 56 atoms held, in a cell of 1.12 nm² by 25 Å, with a dipole correction. Its k-mesh is 2×2 shifted for structures and 3×3 shifted for energies, which are extrapolated from a Gaussian smearing of 0.2 eV. Each energy had a search for lower electronic states. rev-vdW-DF2's also tested for a magnet, and the other methods have spin only where it found one. Wavenumbers are with the slab held still, so by the reduced mass the stretch of a bond to one of its atoms is too low, by up to about half where that atom is much the lighter. Reactants and products are each at their lowest found, and apart, from runs that aren't among those timed here. Atoms count as bonded within 1.22 times the sum of their covalent radii plus 0.1 Å, and hollows of different stacking aren't told apart.", "search": "The learned potential PET-MAD began 18 scans and 40 guesses with the bonds half made, and refined the lowest, which it also tried at 24 other places. Another learned potential climbed from 32 copies of the lowest tops. DFT tried 3 of the lowest paths, and a lower one may exist. Moves between sites and conformers are taken to be faster than the step. One calculator jumped between all these structures, which is the likely cause of any warning on its trajectory's energy.", "known_errors": ["Against 15 barriers of small molecules on Ru, Rh, Ir and NiAl, derived from measurements (three are those of functionals that match molecular beams, one of them RPBE), the mean absolute error was 0.41 eV (46% of the mean size) in rev-vdW-DF2, 0.50 (55%) in r²SCAN+rVV10, 0.35 (39%) in optB88-vdW and 0.16 (18%) in RPBE. On average rev-vdW-DF2 put the 7 from the gas 0.56 eV (77%) too low, the 5 splittings on the surface 0.29 eV (31%) too low and the 3 recombinations 0.28 eV (22%) too high. In rev-vdW-DF2, 29 differences between them of over 0.2 eV (0.87 on average) were 58% off, and 86% had the right sign. So rev-vdW-DF2 missed our pass mark (0.2 eV and 25%, with differences under 50% off and 85% right in sign). RPBE met it. Trends between faces are barely tested. No measured case had a halogen, a precursor or a large ligand, or was on Mo or a silicide.", "In all 26 whole reactions that were checked against tabulated enthalpies (of metal halides, carbonyls and RuO₄), all four methods put the way from the gaseous precursor to the film too far uphill, by a mean 1.6 to 1.9 eV a molecule (47% to 57% of the mean size). Their spread doesn't show this error, and how it's shared among the steps is unknown.", "A random 162 steps were searched again on PET-MAD alone, about three times as hard and from another seed. In rev-vdW-DF2 its top was over 0.1 eV lower (about 14% of a typical barrier) in 24, and that much higher in 11. Only 10 of the lower ones were converged saddles that lead to the products, and those were at most 0.5 eV lower.", "As a test of the program alone, VASP made r²SCAN+rVV10 single points on the same structures for 1099 steps of smaller fragments without spin. Its barriers differed from our DFT code's by a mean 0.004 eV (0.6% of their mean size), and by at most 0.03."], "outcome": "The top is a saddle that was converged on DFT's forces, with a negative curvature along its mode. DFT relaxations from its two sides gave the structures before and after it. Those could stop at 0.05 eV/Å, so either may be a shelf and no true minimum.", "top_above_the_reactants_eV": {"rev-vdW-DF2": 0.47, "r²SCAN+rVV10": 0.51, "optB88-vdW": 0.45, "RPBE": 0.73, "range": "0.28 eV, 52% of their mean size (0.06 eV without RPBE)"}, "reaction_energy_eV": {"rev-vdW-DF2": 0.17, "r²SCAN+rVV10": 0.24, "optB88-vdW": 0.15, "RPBE": 0.5, "range": "0.35 eV, 132% of their mean size (0.09 eV without RPBE)", "signs": "agree"}, "rates": {"about": "By transition-state theory, at kT/h over the highest in free energy of the top and the two sides, with no tunnelling, diffusion or count of equivalent paths. Where two fragments meet, a constant is per site, and is to be multiplied by both coverages. The adsorbate's atoms vibrate harmonically on a rigid slab, with imaginary modes and those under 50 cm⁻¹ raised to that, which understates the entropy of what is loosely bound.", "°C": [200, 300, 400], "forward": {"rev-vdW-DF2_zero_point_change_to_the_top_eV": -0.02, "rev-vdW-DF2_prefactor_over_the_top_at_300_°C_per_s": "2.0e+12", "log10_rate_constant_per_s": {"rev-vdW-DF2": [7.5, 8.3, 8.9], "r²SCAN+rVV10": [7.1, 8.0, 8.7], "optB88-vdW": [7.7, 8.5, 9.1], "RPBE": [4.7, 6.1, 7.0], "range": [3.0, 2.4, 2.1], "range_without_RPBE": [0.6, 0.5, 0.4]}}, "backward": {"rev-vdW-DF2_zero_point_change_to_the_top_eV": 0.0, "rev-vdW-DF2_prefactor_over_the_top_at_300_°C_per_s": "1.9e+12", "log10_rate_constant_per_s": {"rev-vdW-DF2": [9.1, 9.7, 10.1], "r²SCAN+rVV10": [9.5, 10.0, 10.3], "optB88-vdW": [9.1, 9.7, 10.1], "RPBE": [9.9, 10.3, 10.6], "range": [0.8, 0.6, 0.5], "range_without_RPBE": [0.4, 0.3, 0.2]}}}, "in_rev-vdW-DF2": {"apart": {"Ta(NH)Br*": "Ta to 1 N and 4 Ta; N to 2 Ta", "Ta(NH)*": "Ta to 1 N and 4 Ta; N to 2 Ta", "Br*": "Br to 2 Ta"}, "along_the_path": {"before": {"eV_against_the_top_on_the_structures_mesh": -0.25, "parting_Ta1–Br2_Å": 2.64, "bonded": "Ta to 1 N and 4 Ta; Br to 1 Ta; N to 2 Ta"}, "top": {"eV_against_the_top_on_the_structures_mesh": 0.0, "parting_Ta1–Br2_Å": 3.32, "bonded": "Ta to 1 N and 4 Ta; Br to 1 Ta; N to 2 Ta"}, "after": {"eV_against_the_top_on_the_structures_mesh": -0.28, "parting_Ta1–Br2_Å": 4.06, "bonded": "Ta to 1 N and 4 Ta; Br to 2 Ta; N to 2 Ta"}}, "at_the_top": {"bonds_to_the_slab_Å": {"Ta1–N(s)": [2.03], "Ta1–Ta(s)": [2.7, 2.72, 3.22, 3.32], "Br2–Ta(s)": [2.61], "N3–Ta(s)": [2.15, 2.33]}, "own_bonds_Å": {"Ta1–N3": 2.03, "N3–H4": 1.03}, "bader_charge_e": -0.74, "bader_charges_e": {"Ta1": 0.97, "Br2": -0.61, "N3": -1.48, "H4": 0.38}, "work_function_eV": {"clean": 4.28, "with_it": 3.95}, "d_band_centre_of_the_bonded_atoms_when_clean_eV": 0.9, "largest_move_of_a_slab_atom_Å": 0.21, "wavenumbers_cm-1": "61i 39 98 124 165 181 268 462 522 667 751 3313", "structure_Å": "Ta1 0.00 0.00 1.20; Br2 -0.71 -3.16 1.90; N3 -1.34 1.49 0.91; H4 -2.02 1.79 1.62; Ta(s) 0.94 0.39 -1.31; Ta(s) -2.54 0.39 -0.76; Ta(s) -0.50 -2.09 -0.47; Ta(s) -0.38 2.85 -0.47; N(s) 1.33 -1.13 0.17"}}, "run_times": ["a search for a fragment's poses with the learned potential PET-MAD (100 atoms): 408 s on 16 vCPUs (AMD EPYC).", "a search for a step's saddles with the learned potential PET-MAD (100 atoms): 452 s on 16 vCPUs (AMD EPYC).", "rev-vdW-DF2 search for a saddle and its ends in our DFT code, with the learned potential PET-MAD choosing the steps, 2 runs (100 atoms): 1,453 to 1,609 s each on 16 vCPUs (AMD EPYC, Intel Xeon).", "rev-vdW-DF2 relaxation of a slab in our DFT code (96 atoms): 72 s on 16 vCPUs (AMD EPYC).", "rev-vdW-DF2 single point on a slab in our DFT code, with a search for lower electronic states, 3 runs (96 to 100 atoms): 51 to 1,028 s each on 16 vCPUs (AMD EPYC, Intel Xeon).", "r²SCAN+rVV10 single point on a slab in our DFT code, with a search for lower electronic states, 2 runs (96 to 100 atoms): 271 to 514 s each on 16 vCPUs (AMD EPYC, Intel Xeon).", "optB88-vdW single point on a slab in our DFT code, with a search for lower electronic states, 2 runs (96 to 100 atoms): 78 to 92 s each on 16 vCPUs (AMD EPYC).", "RPBE single point on a slab in our DFT code, with a search for lower electronic states, 2 runs (96 to 100 atoms): 72 to 153 s each on 16 vCPUs (AMD EPYC, Intel Xeon).", "searches for saddles and their ends with a learned potential, and not DFT (100 atoms): 24 s on one shared H100.", "rev-vdW-DF2 force constants of an adsorbate by finite differences in our DFT code (100 atoms): 2,442 s on 16 vCPUs (Intel Xeon)."]}